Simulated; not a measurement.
{"formula": "Hf2TcIr", "space_group": "Fm-3m", "property": "orbital make-up of the electronic states", "method": {"name": "r²SCAN, with Löwdin's projections of the states", "program": "our DFT code", "known_error": "In our tests on 61 crystals, our DFT code and VASP agreed within 0.05 eV on a centre and 1 point on a share nine times in ten, but another choice of orbitals often changes a share by 10 to 60% of itself, and typically moves a centre by 0.1 eV, or by 0.3 for an early metal's d and 0.7 for a metal's p."}, "notes": ["Our DFT code projects the states on free atoms' orbitals, made orthogonal by Löwdin's method, and our own script averages over energy, so counts and shares are approximate.", "A shell's centre is the mean energy of the middle 80% of its filled states, over all its element's atoms, and its marks are the means around their 10% and 90% points. Its count includes its share of the bonds, so a formally empty shell has one too.", "Energies are from the Fermi level, and states are counted down to −12 eV, or −17 for Hf 5d. A shell may have gaps between its marks, so its centre is a mean and needn't be a level. Weight in a distant band can pull a mark far out, and the centre too.", "Densities of states are of both spins, and are converged to about 5%, except beside narrow peaks and in dips. Those at the Fermi level are averaged over about 0.1 eV, so beside a steep edge they take in its tail.", "The rest of the states lies in shells that aren't named, such as most elements' outer s, or in no orbital, as between the atoms. Most metals' empty p shells aren't projected on, so their neighbours' counts and shares take in part of that weight.", "These states are calculated without spin–orbit coupling, which would split Hf 5d and Ir 5d."], "values": {"filled_shells": {"Hf 5d": {"electrons_per_atom": 2.9, "centre_eV": -3.26, "lower_mark_eV": -5.3, "upper_mark_eV": -1.4}, "Tc 4d": {"electrons_per_atom": 6.3, "centre_eV": -2.39, "lower_mark_eV": -4.7, "upper_mark_eV": -1.4}, "Ir 5d": {"electrons_per_atom": 7.8, "centre_eV": -3.92, "lower_mark_eV": -5.1, "upper_mark_eV": -2.0}}, "states_at_the_fermi_level_per_eV_per_atom": 0.15, "mean_states_per_eV_per_atom_in_ranges_from_the_fermi_level": {"−1.5 to 0 eV": 0.38, "−0.3 to 0 eV": 0.11, "0 to 0.3 eV": 0.24, "0 to 1.5 eV": 0.73}, "shares_at_the_fermi_level_percent": {"Hf 5d": 44, "Tc 4d": 19, "Ir 5d": 9, "the rest": 28}, "states_at_the_fermi_level_per_eV_per_atom_of_its_element": {"Hf 5d": 0.13, "Tc 4d": 0.11, "Ir 5d": 0.051}}, "structure": {"cell": {"a": 6.498}, "sites": [["Hf", "8c", 0.25, 0.25, 0.25], ["Tc", "4a", 0, 0, 0], ["Ir", "4b", 0.5, 0.5, 0.5]], "relaxed_in": "r²SCAN", "starting_structure": "a calculated one from the Materials Project"}, "ground_state": {"method": "r²SCAN", "program": "our DFT code", "energy_above_hull_meV_per_atom": 0, "magnetic_order": "none"}, "notes_on_the_results": {"notes": ["Within 1.5 eV of the Fermi level the density of states, per eV and atom and averaged over about 0.1 eV, is highest (1.19) at −1.40 eV. It stays above half of that from −2.68 to −1.18 eV, which reaches beyond those 1.5 eV. Within 1.5 eV of the Fermi level it is lowest (0.098) at −0.10 eV."]}, "run_times": {"this_property": ["Our DFT code, r²SCAN single point with density of states (4 atoms, 10×10×10 k-mesh, 18×18×18 k-mesh for the density of states): 16 s on 4 vCPUs (Intel Xeon)."]}}